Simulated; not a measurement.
{"formula": "Fr2NaTlCl6", "space_group": "Fm-3m", "property": "electric field gradients and quadrupole couplings", "method": {"name": "r²SCAN+rVV10", "program": "dft", "known_error": "In our tests on 74 crystals, 83 quadrupole couplings of various elements lay typically 10% from the measured ones, and within 25% four times in five, though small ones can be far off."}, "notes": ["The gradients are for atoms at rest. Vzz is the tensor's principal value of largest size. A coupling is the size of eQVzz/h, for the isotope's tabulated quadrupole moment Q (Stone, IAEA, INDC(NDS)-0833, 2021).", "Spin–orbit coupling is left out, which can move the gradients at and beside Tl. In our tests it moved some heavy elements' by next to nothing, and Bi's in Bi₂Se₃ by over half.", "The remaining notes are on the crystal's structure and ground state.", "Nearly all the compounds of Fr from which the hull is built are copies of like elements' compounds, so a missing competing phase is likelier than usual.", "The gap of a halide in r²SCAN+rVV10 is typically 25 to 35% too narrow, by our tests."], "structure": {"cell": {"a": 10.638}, "sites": [["Fr", "8c", 0.25, 0.25, 0.25], ["Na", "4a", 0, 0, 0], ["Tl", "4b", 0.5, 0.5, 0.5], ["Cl", "24e", 0.2563, 0, 0]], "relaxed_in": "r²SCAN+rVV10", "starting_structure": "a guess, made by putting other elements into another crystal's structure, with its cell estimated from like compounds, by learned potentials and a fit to DFT's volumes"}, "values": {"sites": {"Fr": {"Vzz_1e21_V_per_m2": 0.0}, "Na": {"Vzz_1e21_V_per_m2": 0.0}, "Tl": {"Vzz_1e21_V_per_m2": 0.0}, "Cl": {"Vzz_1e21_V_per_m2": 13.6, "asymmetry": 0.0, "Vzz_axis": "along ⟨100⟩ (along its bonds to Na and Tl)", "isotope": "35Cl", "quadrupole_coupling_size_MHz": 26.9, "highest_NQR_line_MHz": 13.5}}}, "ground_state": {"method": "r²SCAN+rVV10", "program": "dft", "energy_above_hull_meV_per_atom": 0, "magnetic_order": "none"}, "notes_on_the_results": {"notes": ["Among the atoms of Cl, Vzz lies along 3 different directions.", "By Löwdin's projections, Cl's p orbital along the axis of Vzz holds 1.70 electrons, and the two across it 1.94 each on average. These counts move charge from anions to cations, so they compare only between sites with like neighbours, and to about 0.03 electron. In our tests such counts followed large changes of a gradient, but not always those of about 10%."]}, "run_times": {"this_property": ["r²SCAN+rVV10 single point with electric field gradients (10 atoms, 5×5×5 k-mesh): 24 s on 4 vCPUs (Intel Xeon).", "r²SCAN+rVV10 single point (10 atoms, 5×5×5 k-mesh): 27 s on 4 vCPUs (Intel Xeon).", "Together these used 3.4 vCPU-minutes."]}}